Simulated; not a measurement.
{"formula": "NiCu4Au5", "space_group": "P4/mmm", "property": "electric field gradients and quadrupole couplings", "method": {"name": "r²SCAN", "program": "our DFT code", "known_error": "These runs use's own PAW data, which differ from the ground state's."}, "notes": ["The gradients are for atoms at rest. Vzz is the tensor's principal value of largest size. A coupling is the size of eQVzz/h, for the isotope's tabulated quadrupole moment Q (Stone, IAEA, INDC(NDS)-0833, 2021). A site's number counts its element's sites in the structure's order.", "Spin–orbit coupling is left out, which can move the gradients at and beside Au. In our tests it moved some heavy elements' by next to nothing, and Bi's in Bi₂Se₃ by over half.", "At Ni, Cu1 and Cu2, a coarser mesh of k-points may change the gradient by up to a quarter, or by 0.04 × 10²¹ V/m² where it is small."], "values": {"sites": {"Ni": {"Vzz_1e21_V_per_m2": -0.98, "asymmetry": 0.0, "isotope": "61Ni", "quadrupole_coupling_size_MHz": 3.85, "highest_NQR_line_MHz": 1.92}, "Cu1": {"Vzz_1e21_V_per_m2": -0.71, "asymmetry": 0.0, "isotope": "63Cu", "quadrupole_coupling_size_MHz": 3.78, "highest_NQR_line_MHz": 1.89}, "Cu2": {"Vzz_1e21_V_per_m2": -0.69, "asymmetry": 0.0, "isotope": "63Cu", "quadrupole_coupling_size_MHz": 3.67, "highest_NQR_line_MHz": 1.83}, "Au1": {"Vzz_1e21_V_per_m2": 5.93, "asymmetry": 0.0, "Vzz_axis": "along c", "isotope": "197Au", "quadrupole_coupling_size_MHz": 78.5, "highest_NQR_line_MHz": 39.2}, "Au2": {"Vzz_1e21_V_per_m2": 4.86, "asymmetry": 0.0, "Vzz_axis": "along c", "isotope": "197Au", "quadrupole_coupling_size_MHz": 64.2, "highest_NQR_line_MHz": 32.1}, "Au3": {"Vzz_1e21_V_per_m2": 5.86, "asymmetry": 0.0, "Vzz_axis": "along c", "isotope": "197Au", "quadrupole_coupling_size_MHz": 77.4, "highest_NQR_line_MHz": 38.7}}}, "structure": {"cell": {"a": 2.883, "c": 17.329}, "sites": [["Ni", "1a", 0, 0, 0], ["Cu", "2g", 0, 0, 0.197], ["Cu", "2g", 0, 0, 0.3991], ["Au", "1d", 0.5, 0.5, 0.5], ["Au", "2h", 0.5, 0.5, 0.097], ["Au", "2h", 0.5, 0.5, 0.2982]], "relaxed_in": "r²SCAN", "starting_structure": "a calculated one from the Alexandria database"}, "ground_state": {"method": "r²SCAN", "program": "our DFT code", "energy_above_hull_meV_per_atom": 28, "magnetic_order": "none"}, "notes_on_the_results": {"notes": ["By Löwdin's projections in our DFT code, Au1's d orbitals hold 9.76 electrons, and dxy + dx²−y² − (dxz + dyz)/2 − dz² is −0.01, with z along the axis of Vzz; Au2's d orbitals hold 9.74 electrons, and dxy + dx²−y² − (dxz + dyz)/2 − dz² is −0.01, with z along the axis of Vzz; Au3's d orbitals hold 9.76 electrons, and dxy + dx²−y² − (dxz + dyz)/2 − dz² is −0.01, with z along the axis of Vzz. These counts move charge from anions to cations, so they compare only between sites with like neighbours, and to about 0.03 electron. A positive imbalance makes Vzz more positive, but uneven p orbitals, which aren't counted, often outweigh it.", "The gradient at Au1, Au2 and Au3 is less sure than the known error says. Those of linear gold(I) were 11 to 38% too small, and those of square-planar gold(III) up to 1.9 mm/s off, most of all where the measured one is near zero.", "The gradient at Ni is less sure than the known error says. In our repeats of gradients over 0.3 × 10²¹ V/m² that passed our other checks, our DFT code's and VASP's sizes differed by over a quarter at 17 of 48 sites of Ni, against 4% of the sites of most other elements."]}, "run_times": {"this_property": ["Our DFT code, r²SCAN single point with electric field gradients (10 atoms, 2,700 k-points): 72 s on 4 vCPUs (Intel Xeon).", "Our DFT code, r²SCAN single point with electric field gradients on a coarser k-mesh as a check (10 atoms, 1,296 k-points): 84 s on 4 vCPUs (Intel Xeon).", "Our DFT code, r²SCAN single point (10 atoms, 576 k-points): 33 s on 4 vCPUs (AMD EPYC).", "Together these used 13 vCPU-minutes."]}}